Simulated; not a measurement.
{"formula": "BiOBr", "space_group": "P4/nmm", "property": "the band gap as a Kohn–Sham gap plus an explicit derivative discontinuity", "method": {"name": "the GLLB-SC potential, starting from the crystal as relaxed in r²SCAN+rVV10", "program": "GPAW 26.7.0", "run_in": "GLLB-SC", "in_general": "Kuisma and colleagues' potential (2010) models exact exchange, and jumps when an electron is added. It runs self-consistently on the ground state's structure, in any antiferromagnetic order, without spin–orbit coupling. Against measured gaps (Tran and Blaha's list, 2017), at measured cells, ours err by 0.35 eV without bias for 29 common s–p semiconductors. They average 0.8 eV too high for 19 wide-gap insulators, and 0.9 too low for four copper(I) compounds. GPAW gives the levels and the discontinuity, and our own scripts find the band edges. Any check in JDFTx uses pseudopotentials from an atomic solver of our own, since it can't read GPAW's files."}, "values": {"band_gap_in_GLLB-SC_in_eV": 3.95, "excess_of_the_least_direct_gap_over_the_band_gap_in_GLLB-SC_in_eV": 0.29}, "structure": {"origin_choice": 2, "cell": {"a": 3.919, "c": 8.161}, "sites": [["Bi", "2c", 0.25, 0.25, 0.1525], ["O", "2a", 0.75, 0.25, 0], ["Br", "2c", 0.25, 0.25, 0.6576]], "relaxed_in": "r²SCAN+rVV10", "starting_structure": "a measured one from the Crystallography Open Database"}, "notes_on_the_results": {"notes": ["Band gap in GLLB-SC, by GPAW, on the structure that r²SCAN+rVV10 gave: 3.95 eV, indirect, from a point near k = (0.39, 0, 0.5) to Z. The least direct gap is 4.24 eV, at Z. Here k is in the reciprocal axes of the conventional cell.", "The Kohn–Sham levels lie 2.82 eV apart, and the derivative discontinuity raises the empty ones by 1.12 eV.", "Band gap in r²SCAN+rVV10 itself, by our DFT code in the ground state: 2.51 eV, indirect, from a point near k = (0.4, 0, 0.5) to Z."]}, "run_times": {"this_calculation": ["GPAW, GLLB-SC ground state and band-edge search (6 atoms, 64 k-points): 39 s on 16 vCPUs (Intel Xeon)."]}}